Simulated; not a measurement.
{"formula": "TaCo2", "space_group": "Fd-3m", "property": "electron–phonon coupling and superconductivity", "method": {"name": "An attempt at harmonic phonons and their coupling to the electrons by linear response in r²SCAN, without spin–orbit coupling", "program": "dft", "known_error": "In our tests, several metals that have been made had an imaginary phonon in PBEsol, and of the 48 that didn't, three had one in r²SCAN."}, "notes": ["The run wasn't on the structure given, but on the one to which it relaxes again in r²SCAN without moments.", "The remaining notes are on the crystal's structure and ground state.", "A real form can lie above another if it is made at high pressure or temperature. DFT can also misrank two forms, as r²SCAN puts rutile above anatase, and hcp Co above bcc.", "r²SCAN puts the magnetic metals Cr, Fe and Co too low in energy beside many of their compounds, so one that has been made can seem unstable, most of all where that element is among its competing phases.", "r²SCAN can give a metal moments that are too large, or that the real one lacks, and can choose the wrong order."], "caution": "The crystal's structure or ground state is in some doubt; see the notes after the results.", "values": {"electron_phonon_coupling_lambda": null, "superconducting_temperature_K": null}, "structure": {"origin_choice": 2, "cell": {"a": 6.754}, "sites": [["Ta", "8a", 0.125, 0.125, 0.125], ["Co", "16d", 0.5, 0.5, 0.5]], "relaxed_in": "r²SCAN", "starting_structure": "a measured one from the Crystallography Open Database"}, "ground_state": {"method": "r²SCAN", "program": "dft", "energy_above_hull_meV_per_atom": 34, "magnetic_order": "ferromagnetic"}, "notes_on_the_results": {"notes": ["No value is given. The ground state has moments, which a run in PBEsol didn't keep, and this calculation is of the crystal without them.", "In r²SCAN it has an imaginary harmonic phonon, of 9.2i meV at Γ. The crystal may distort, or be held by its atoms' own motion, or the functional may be wrong. Over the three modes of that frequency, Co has 100% of the atoms' mean square displacement. Of the mean square motion between Co and its nearest neighbours (Co), nearly all is across the bonds.", "The remaining notes are on the crystal's structure and ground state.", "Another structure of this formula, one built by analogy in space group I4/mmm, lies 12 meV per atom below the crystal."]}, "run_times": {"this_property": ["r²SCAN single point, 2 runs (6 atoms): 6 s (5×5×5 k-mesh) and 7 s (11×11×11 k-mesh) on 4 vCPUs (Intel Xeon).", "r²SCAN relaxation (6 atoms, 8×8×8 k-mesh, 6 steps): 14 s on 4 vCPUs (Intel Xeon).", "r²SCAN DFPT electron–phonon coupling with its ground state, Boltzmann resistivity and Eliashberg equations, stopped early after an imaginary phonon (6 atoms, 432 k-points, 16-point q-mesh): 40 s on 16 vCPUs (AMD EPYC).", "Together these used 12 vCPU-minutes."]}}